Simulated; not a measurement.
{"formula": "BSeF", "space_group": "R3m", "property": "infrared spectrum", "method": {"name": "r²SCAN+rVV10, from the harmonic vibrations at Γ and the Born charges, with the response to a field in r²SCAN", "program": "dft", "known_error": "In our tests of r²SCAN on 200 measured infrared and Raman lines of 41 crystals, half of the frequencies were within 1.6% and nine in ten within 7%, soft ones worst, but no intensity was compared with a measurement."}, "notes": ["By symmetry, the optical modes are 2A1 + 2E, seen in both Raman and infrared spectra.", "Only a few kinds of bond are examined in naming a mode's motion, so it may also stretch others.", "The lines are at their harmonic, transverse frequencies. Stability away from Γ wasn't calculated. Intensities are areas, averaged over directions and for a mole of the formula as it's written. A relative one has the largest as 100. Brackets give the direction of the field that is absorbed. Only the main shares of the kinetic energy are given.", "The remaining notes are on the crystal's structure and ground state.", "The gap in r²SCAN+rVV10 is typically 20 to 30% too narrow, by our tests."], "structure": {"cell": {"a": 3.276, "c": 15.352}, "sites": [["B", "3a", 0, 0, 0], ["Se", "3a", 0, 0, 0.3932], ["F", "3a", 0, 0, 0.9127]], "relaxed_in": "r²SCAN+rVV10", "starting_structure": "a calculated one from the Alexandria database"}, "values": {"infrared_active_lines": 4, "strongest_line_cm-1": 552, "its_intensity_km_per_mol": 920, "total_intensity_km_per_mol": 1270, "highest_polar_longitudinal_frequency_cm-1": 1284, "lines": [{"frequency_cm-1": 213, "symmetry": "E (⊥ c)", "relative_intensity": 1, "raman_active": true, "kinetic_energy": "F 80%, Se 20%"}, {"frequency_cm-1": 413, "symmetry": "A1 (∥ c)", "relative_intensity": 0, "raman_active": true, "kinetic_energy": "F 53%, Se 27%, B 20%", "motion": "shifts BF groups"}, {"frequency_cm-1": 552, "symmetry": "E (⊥ c)", "relative_intensity": 100, "raman_active": true, "kinetic_energy": "B 90%", "motion": "turns BF groups"}, {"frequency_cm-1": 1229, "symmetry": "A1 (∥ c)", "relative_intensity": 36, "raman_active": true, "kinetic_energy": "B 70%, F 30%", "motion": "stretches B–F"}]}, "ground_state": {"method": "r²SCAN+rVV10", "program": "dft", "energy_above_hull_meV_per_atom": 30, "magnetic_order": "none"}, "notes_on_the_results": {"notes": ["The Born charges, as means over directions and each element's atoms, are 1.93 for B, −0.91 for Se and −1.02 for F. A line's dipole needn't follow from the mean Born charges, since their principal values run from −1.42 to 0.11 for Se and from −1.62 to −0.72 for F."]}, "run_times": {"this_property": ["r²SCAN+rVV10 finite-difference Γ-point phonons with their ground state (3 atoms, 196 k-points): 29 s on 4 vCPUs (Intel Xeon).", "r²SCAN DFPT permittivity and Born charges with their ground state (3 atoms, 196 k-points, further k-points of its own for the field's response): 15 s on 4 vCPUs (AMD EPYC).", "Together these used 2.9 vCPU-minutes."]}}